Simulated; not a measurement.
{"formula": "Rb2TeSe2", "space_group": "Cmc2_1", "property": "phonon spectrum", "method": {"name": "harmonic phonons by finite displacements in r²SCAN+rVV10", "program": "The DFT code for the forces and phonopy 4.13 for the interpolation, with our own scripts for the force constants and sums", "known_error": "In our tests of r²SCAN on insulators without moments, the highest optical frequency at Γ, without any longitudinal shift, was typically 1.3% from the measured one (91 crystals) and the entropy at 298 K 1.2% (62), with nine in ten within about 6 and 4%, but one soft polar mode was 30% too low."}, "notes": ["The force constants are from frozen waves at 6 distinct wavevectors, on a superlattice that is at least 13 Å across.", "The LO–TO splitting is from Born charges and ε∞ found by perturbation theory with r²SCAN.", "The optical frequencies at Γ are without the shift of the longitudinal modes.", "The sums over the modes are given whether or not the crystal survives to each temperature, and leave out anharmonicity and thermal expansion.", "An instability between the calculated wavevectors could be missed, as could a weak one to a uniform strain.", "The Debye temperature is that of a Debye spectrum with the same mean frequency, and can lie far from the usual one, which rests on the sound waves.", "The dispersion's lines are in the reciprocal axes of the conventional cell, and run from Γ up to the wave that doubles the primitive cell. A point with * is interpolated, which is least sure for the lowest branches, and can make a real mode imaginary. At ζ = 0 the longitudinal modes have their shift for that direction.", "Wavevectors q are in the reciprocal axes of the conventional cell. After ≡ comes the shortest equivalent one.", "The values leave out spin–orbit coupling.", "The remaining notes are on the crystal's structure and ground state.", "Without spin–orbit coupling, a narrow gap in r²SCAN+rVV10 of a compound of Sb, Te, Hg or Tl can be too wide as well as too narrow."], "values": {"has_imaginary_modes": false, "highest_frequency_cm-1": 218, "optical_frequencies_at_gamma_cm-1": [44, 49, 50, 53, 55, 56, 60, 67, 75, 76, 78, 80, 81, 84, 88, 91, 91, 100, 104, 105, 116, 119, 127, 184, 195, 205, 216], "highest_longitudinal_frequency_at_gamma_cm-1": 218, "frequencies_at_zone_boundary_cm-1": {"q = (0, 0, 1/2)": [31, 31, 35, 35, 47, 47, 51, 51, 60, 60, 65, 65, 77, 77, 80, 80, 86, 86, 97, 97, 103, 103, 108, 108, 125, 125, 196, 196, 213, 213], "q = (1/2, 1/2, 0)": [33, 39, 39, 42, 50, 51, 56, 56, 63, 64, 66, 67, 69, 70, 77, 84, 88, 91, 92, 93, 98, 107, 112, 116, 116, 120, 200, 200, 209, 212], "q = (1, 0, 0) ≡ (0, 1, 0)": [34, 35, 39, 46, 47, 55, 56, 59, 62, 64, 64, 72, 72, 73, 78, 83, 85, 89, 92, 94, 98, 101, 105, 115, 124, 128, 183, 195, 207, 217], "q = (1, 0, 1/2) ≡ (0, 1, 1/2)": [38, 38, 44, 44, 52, 52, 55, 55, 64, 64, 68, 68, 76, 76, 78, 78, 88, 88, 94, 94, 94, 94, 112, 112, 125, 125, 197, 197, 210, 210], "q = (1/2, 1/2, 1/2)": [41, 41, 46, 46, 47, 47, 54, 54, 58, 58, 63, 63, 76, 76, 82, 82, 87, 87, 96, 96, 102, 102, 115, 115, 117, 117, 190, 190, 213, 213]}, "dispersion_cm-1": {"(ζ, 0, 0)": {"ζ = 0": [0, 0, 0, 44, 49, 50, 55, 56, 57, 60, 67, 75, 76, 78, 80, 81, 85, 88, 91, 91, 102, 104, 105, 116, 119, 127, 195, 205, 212, 216], "ζ = 1/2*": [31, 36, 40, 44, 47, 51, 56, 57, 58, 62, 65, 68, 72, 76, 76, 84, 87, 90, 91, 95, 100, 104, 111, 115, 118, 121, 199, 200, 207, 214], "ζ = 1": [34, 35, 39, 46, 47, 55, 56, 59, 62, 64, 64, 72, 72, 73, 78, 83, 85, 89, 92, 94, 98, 101, 105, 115, 124, 128, 183, 195, 207, 217]}, "(0, ζ, 0)": {"ζ = 0": [0, 0, 0, 44, 49, 50, 53, 56, 56, 60, 67, 75, 76, 80, 81, 83, 84, 88, 91, 91, 100, 105, 114, 119, 119, 132, 184, 195, 205, 218], "ζ = 1/2*": [18, 21, 40, 46, 47, 52, 52, 56, 56, 66, 66, 71, 72, 74, 81, 84, 84, 88, 93, 95, 99, 102, 110, 118, 123, 129, 184, 195, 206, 218], "ζ = 1": [34, 35, 39, 46, 47, 55, 56, 59, 62, 64, 64, 72, 72, 73, 78, 83, 85, 89, 92, 94, 98, 101, 105, 115, 124, 128, 183, 195, 207, 217]}, "(0, 0, ζ)": {"ζ = 0": [0, 0, 0, 44, 49, 51, 53, 55, 56, 60, 67, 76, 76, 78, 81, 81, 84, 89, 91, 91, 100, 104, 109, 116, 122, 127, 184, 205, 211, 216], "ζ = 1/4*": [16, 18, 29, 44, 45, 48, 50, 55, 55, 61, 65, 73, 76, 80, 81, 82, 84, 86, 93, 94, 100, 105, 109, 113, 123, 127, 188, 203, 212, 215], "ζ = 1/2": [31, 31, 35, 35, 47, 47, 51, 51, 60, 60, 65, 65, 77, 77, 80, 80, 86, 86, 97, 97, 103, 103, 108, 108, 125, 125, 196, 196, 213, 213]}}, "density_of_states": {"bin_width_cm-1": 20, "percent_of_modes": [1, 6, 24, 17, 20, 13, 5, 0, 0, 5, 8]}, "mean_frequency_cm-1": 92, "mean_frequency_by_element_cm-1": {"Rb": 74, "Te": 100, "Se": 107}, "debye_temperature_of_the_mean_frequency_K": 177, "widest_gap_cm-1": 51, "branch_groups": [{"branches": 26, "range_cm-1": [0, 132], "kinetic_energy_percent": {"Rb": 46, "Se": 36, "Te": 18}}, {"branches": 4, "range_cm-1": [183, 218], "kinetic_energy_percent": {"Se": 65, "Te": 34}}], "zero_point_energy_meV_per_atom": 17.1, "vibrational_free_energy_meV_per_atom": {"50 K": 15, "100 K": 6, "200 K": -27, "298 K": -72, "600 K": -255, "1000 K": -557}, "vibrational_entropy_J_per_K_mol_atoms": {"50 K": 10.6, "100 K": 23.4, "200 K": 39.1, "298 K": 48.8, "600 K": 66.0, "1000 K": 78.7}, "isochoric_heat_capacity_J_per_K_mol_atoms": {"50 K": 15.1, "100 K": 21.2, "200 K": 23.8, "298 K": 24.4, "600 K": 24.8, "1000 K": 24.9}, "isochoric_specific_heat_at_298_K_J_per_g_K": 0.268, "mean_on_site_force_constant_N_per_m": {"Rb": 30, "Te": 104, "Se": 68}, "rms_displacement_along_one_axis_at_298_K_Å": {"Rb": 0.158, "Te": 0.135, "Se": 0.146}, "rms_displacement_along_one_axis_at_0_K_Å": {"Rb": 0.055, "Te": 0.044, "Se": 0.052}, "rms_displacement_by_axis_at_298_K_Å": {"Rb": {"a": 0.176, "b": 0.146, "c": 0.151}, "Te": {"a": 0.144, "b": 0.127, "c": 0.134}, "Se": {"a": 0.133, "b": 0.157, "c": 0.146}}}, "structure": {"cell": {"a": 7.917, "b": 10.927, "c": 7.972}, "sites": [["Rb", "4a", 0, 0.0767, 0], ["Rb", "4a", 0, 0.3996, 0.2], ["Te", "4a", 0, 0.279, 0.6419], ["Se", "8b", 0.2544, 0.1609, 0.3386]], "relaxed_in": "r²SCAN+rVV10", "starting_structure": "a calculated one from the Materials Cloud three-dimensional crystals database, as copied in the data set Massive Atomic Diversity"}, "ground_state": {"method": "r²SCAN+rVV10", "program": "dft", "energy_above_hull_meV_per_atom": 0, "magnetic_order": "none"}, "notes_on_the_results": {"notes": ["The zone's boundary is listed only where a wave doubles the cell. The softest mode there has 38% of its kinetic energy on Se, 34% on Rb and 28% on Te, and moves the atoms mostly along b."]}, "run_times": {"this_property": ["r²SCAN+rVV10 single point (10 atoms, 64 k-points): 28 s on 4 vCPUs (AMD EPYC).", "r²SCAN+rVV10 single point, 75 runs: from 8 s (10 atoms, 64 k-points) to 31 s (20 atoms, 32 k-points) on 16 vCPUs, summing to 21 min.", "r²SCAN DFPT permittivity and Born charges with their ground state (10 atoms, 60 k-points, 240-point k-mesh for the density and further k-points of its own for the field's response): 60 s on 16 vCPUs (AMD EPYC).", "phonopy, phonon spectrum and thermal properties from given force constants (10 atoms): 2 s on 4 vCPUs (AMD EPYC).", "phonopy, phonon density of states from given force constants (10 atoms): 2 s on 4 vCPUs (AMD EPYC).", "phonopy, phonon dispersion from given force constants (10 atoms): 1 s on 4 vCPUs (AMD EPYC).", "Together these used 6.0 vCPU-hours."]}}